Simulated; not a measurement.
{"formula": "SrLaAuO3", "space_group": "Cmcm", "property": "elastic stiffness", "method": {"name": "r²SCAN, from the stresses under strains of about 1% with the atoms relaxed, at 0 K", "program": "dft", "known_error": "In our tests of r²SCAN on semiconductors and insulators without moments, the bulk modulus was typically 6% from the measured one (167 crystals), and the shear modulus 4%, mostly too high (57)."}, "notes": ["The constants are the independent ones, in Voigt's notation, with x along a and y in the plane of a and b.", "The values leave out spin–orbit coupling.", "The remaining notes are on the crystal's structure and ground state.", "In our tests on compounds of Rh, Ir, Pd, Pt or Au with oxygen or a halogen, the gap in r²SCAN was typically 30 to 50% narrower than HSE06's, which may itself be too wide.", "With spin–orbit coupling a gap in r²SCAN is usually too narrow, so it needn't be nearer the real one than the gap without."], "structure": {"cell": {"a": 3.955, "b": 13.346, "c": 8.672}, "sites": [["Sr", "4c", 0, 0.3208, 0.25], ["La", "4a", 0, 0, 0], ["Au", "4c", 0, 0.623, 0.25], ["O", "4c", 0, 0.9254, 0.25], ["O", "8f", 0, 0.3834, 0.52]], "relaxed_in": "r²SCAN", "starting_structure": "a calculated one from the Open Quantum Materials Database"}, "values": {"bulk_modulus_GPa": null, "shear_modulus_GPa": null, "young_modulus_GPa": null, "poisson_ratio": null, "elastically_stable": false, "elastic_constants_GPa": {"C11": 118, "C12": 33.4, "C13": 44.0, "C22": 64.2, "C23": 36.4, "C33": 213, "C44": -12.2, "C55": 31.8, "C66": 25.0}, "density_g_per_cm3": 6.84}, "ground_state": {"method": "r²SCAN", "program": "dft", "energy_above_hull_meV_per_atom": 95, "magnetic_order": "none"}, "notes_on_the_results": {"notes": ["The crystal is mechanically unstable, and has no moduli: the strain ε₄ lowers its energy."]}, "run_times": {"this_property": ["r²SCAN relaxation in a fixed cell for the elastic constants, 7 runs (12 atoms, 96 k-points): from 9 s (1 step) to 15 s (5 steps) on 16 vCPUs (AMD EPYC), summing to 88 s."]}}